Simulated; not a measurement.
{"formula": "MgSnSb", "space_group": "P2_1/m", "property": "orbital make-up of the electronic states", "method": {"name": "r²SCAN+rVV10, with Löwdin's projections of the states", "program": "our DFT code", "known_error": "In our tests on 61 crystals, our DFT code and VASP agreed within 0.05 eV on a centre and 1 point on a share nine times in ten, but another choice of orbitals often changes a share by 10 to 60% of itself, and typically moves a centre by 0.1 eV, or by 0.3 for an early metal's d and 0.7 for a metal's p."}, "notes": ["Our DFT code projects the states on free atoms' orbitals, made orthogonal by Löwdin's method, and our own script averages over energy, so counts and shares are approximate.", "A shell's centre is the mean energy of the middle 80% of its filled states, over all its element's atoms, and its marks are the means around their 10% and 90% points. Its count includes its share of the bonds, so a formally empty shell has one too.", "Energies are from the Fermi level, and states are counted down to −17 eV. A shell may have gaps between its marks, so its centre is a mean and needn't be a level. Weight in a distant band can pull a mark far out, and the centre too.", "Densities of states are of both spins, and are converged to about 5%, except beside narrow peaks and in dips. Those at the Fermi level are averaged over about 0.1 eV, so beside a steep edge they take in its tail.", "The rest of the states lies in shells that aren't named, such as most elements' outer s, or in no orbital, as between the atoms. Most metals' empty p shells aren't projected on, so their neighbours' counts and shares take in part of that weight.", "These states are calculated without spin–orbit coupling, which would split Sb 5p and Sn 5p."], "values": {"filled_shells": {"Sn 5s": {"electrons_per_atom": 1.5, "centre_eV": -7.23, "lower_mark_eV": -10.4, "upper_mark_eV": -2.5}, "Sn 5p": {"electrons_per_atom": 2.5, "centre_eV": null, "lower_mark_eV": null, "upper_mark_eV": -0.8}, "Sb 5s": {"electrons_per_atom": 1.8, "centre_eV": -9.29, "lower_mark_eV": -10.5, "upper_mark_eV": -5.3}, "Sb 5p": {"electrons_per_atom": 4.3, "centre_eV": -2.45, "lower_mark_eV": -4.9, "upper_mark_eV": -0.7}}, "states_at_the_fermi_level_per_eV_per_atom": 0.24, "mean_states_per_eV_per_atom_in_ranges_from_the_fermi_level": {"−1.5 to 0 eV": 0.44, "−0.3 to 0 eV": 0.28, "0 to 0.3 eV": 0.24, "0 to 1.5 eV": 0.31}, "shares_at_the_fermi_level_percent": {"Sb 5p": 47, "Sn 5p": 34, "Sn 5s": 7, "Sb 5s": 1, "the rest": 11}, "states_at_the_fermi_level_per_eV_per_atom_of_its_element": {"Sn 5s": 0.051, "Sn 5p": 0.24, "Sb 5s": 0.007, "Sb 5p": 0.35}}, "structure": {"cell": {"a": 4.279, "b": 4.091, "c": 9.317, "beta": 90.08}, "sites": [["Mg", "2e", 0.1723, 0.25, 0.3603], ["Sn", "2e", 0.2513, 0.25, 0.972], ["Sb", "2e", 0.3274, 0.25, 0.6711]], "relaxed_in": "r²SCAN+rVV10", "starting_structure": "a calculated one from the Alexandria database"}, "ground_state": {"method": "r²SCAN+rVV10", "program": "our DFT code", "energy_above_hull_meV_per_atom": 97, "magnetic_order": "none"}, "notes_on_the_results": {"notes": ["Part of Sn 5p lies far down, among the s bands, which pull its lower mark down to −8.6 eV, and can pull its centre too, which comes out at −3.35 eV, so neither is given as a value.", "Within 1.5 eV of the Fermi level the density of states, per eV and atom and averaged over about 0.1 eV, is highest (0.65) at the lower end of that range. Within 1.5 eV of the Fermi level it is lowest (0.23) at +0.40 eV."]}, "run_times": {"this_property": ["Our DFT code, r²SCAN+rVV10 single point with density of states (6 atoms, 288 k-points, 1,680-point k-mesh for the density of states): 27 s on 16 vCPUs (Intel Xeon)."]}}